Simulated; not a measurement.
{"formula": "Sc4TiAl", "space_group": "Cmmm", "property": "relaxed structure and formation energy", "method": {"name": "r²SCAN", "program": "dft", "known_error": "On alloys and other crystals with few anions or none in our tests, it missed measured formation enthalpies by 0.05 eV per atom and volumes by 1.5% on average. Its competing phases and elements may have used any of our builds. Put on one zero, their energies agreed within 0.13 meV per atom in nine of ten, but about one magnetic run in fifty ended in another state."}, "notes": ["A learned potential took the relaxation's first steps, and DFT finished it. No distortion of lower symmetry was looked for, except any that an order of spins or orbitals brings, so the crystal may be unstable against one.", "The hull is built from a list of measured and predicted phases of these elements, in the same method. Most of those were relaxed by a learned potential and then loosely by DFT, which in a few left the potential's cell as it was.", "In our tests the cohesive energies of 22 transition metals missed by 0.4 eV per atom on average, and a compound carries its elements' errors in proportion.", "The states at the Fermi level are averaged over about 0.1 eV.", "A label such as Sc1 counts that element's sites, in the structure's order.", "The formation energy is relative to hcp Sc (ferromagnetic in r²SCAN, unlike the real metal; the moments lower that metal by about 40 meV per Sc atom), ω-Ti (lower in r²SCAN than its usual form) and fcc Al.", "Our list of phases has no other structure of this formula, so none was compared.", "r²SCAN can give a metal moments that are too large, or that the real one lacks, and can choose the wrong order."], "values": {"formation_energy_eV_per_atom": -0.124, "energy_above_hull_meV_per_atom": 73, "cohesive_energy_eV_per_atom": 4.19, "band_gap_eV": 0.0, "states_at_fermi_level_per_eV_per_atom": 0.96, "unenhanced_sommerfeld_coefficient_mJ_per_K2_per_mol_of_atoms": 2.27, "density_g_per_cm3": 3.23, "volume_Å3_per_atom": 21.82, "magnetic_order": "antiferromagnetic", "kind_of_order_is_decided_in_this_method": true, "net_moment_μB_per_formula_unit": 0.0, "dimensions_of_bonding": 3, "is_polar": false, "nearest_neighbours_Å": {"Sc–Al": 3.02, "Sc–Ti": 3.02}, "neighbours": {"Sc1": "2 Al at 3.06 Å, 2 Ti at 3.06 Å and 8 Sc (4 at 3.11, 2 at 3.34 and 2 at 3.38 Å) [cuboctahedron]", "Sc2": "2 Ti at 3.02 Å, 2 Al at 3.02 Å and 8 Sc (4 at 3.11, 2 at 3.38 and 2 at 3.43 Å) [cuboctahedron]", "Ti": "8 Sc (4 at 3.02 and 4 at 3.06 Å) and 4 Al at 3.11 Å [cuboctahedron]", "Al": "8 Sc (4 at 3.02 and 4 at 3.06 Å) and 4 Ti at 3.11 Å [cuboctahedron]"}, "lowest_mixture_of_other_formulas": [{"formula": "Sc3Al", "space_group": "P6_3/mmc", "share_of_atoms": 0.444, "formation_energy_eV_per_atom": -0.295, "structure_is_from": "the Materials Project"}, {"formula": "Sc", "share_of_atoms": 0.333}, {"formula": "Ti3Al", "space_group": "P6_3/mmc", "share_of_atoms": 0.222, "formation_energy_eV_per_atom": -0.296, "structure_is_from": "the Materials Project"}], "energy_above_that_mixture_meV_per_atom": 73}, "structure": {"cell": {"a": 4.412, "b": 13.52, "c": 4.389}, "sites": [["Sc", "4i", 0, 0.3427, 0], ["Sc", "4j", 0, 0.1529, 0.5], ["Ti", "2a", 0, 0, 0], ["Al", "2c", 0.5, 0, 0.5]], "relaxed_in": "r²SCAN", "before_relaxation": {"source": "a calculated one from the Alexandria database", "space_group": "Cmmm", "cell": {"a": 4.413, "b": 13.324, "c": 4.39}, "sites": [["Sc", "4i", 0, 0.3417, 0], ["Sc", "4j", 0, 0.1543, 0.5], ["Ti", "2a", 0, 0, 0], ["Al", "2c", 0.5, 0, 0.5]]}}, "run_times": {"relaxation_and_ground_state": ["The learned potential PET-MAD, first guess at the structure, which DFT may not use (6 atoms): 15 s on 4 vCPUs (AMD EPYC).", "r²SCAN single point, 7 runs (6 atoms): from 5 s (64 k-points, spin-polarised) to 45 s (672 k-points, spin-polarised) on 4 vCPUs, summing to 2.5 min.", "r²SCAN single point, 7 runs (spin-polarised): from 9 s (12 atoms, 200 k-points, light settings) to 35 s (12 atoms, 360 k-points) on 16 vCPUs, summing to 2.1 min.", "r²SCAN relaxation, 2 runs (spin-polarised): 10 s (6 atoms, 288 k-points, 6 steps) and 15 s (12 atoms, 144 k-points, 4 steps) on 16 vCPUs.", "r²SCAN single point with band energies (12 atoms, 360 k-points, bands at 177 k-points, spin-polarised): 31 s on 16 vCPUs (Intel Xeon).", "Together these used 60 vCPU-minutes."]}}